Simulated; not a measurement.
{"molecule": "SiF(NMe2)2", "what": "The cross section and rate for the ionisation of bis(dimethylamido)fluorosilicon by electrons, with its polarisability, in the gas", "formula": "C4H12FN2Si", "ligands": {"NMe2": "dimethylamido"}, "about": "Each species is calculated as one molecule in vacuum, in its lowest form found. Molecules are chosen to fill series, and some have never been made.", "series": ["The ions of MF(NMe2)2, in the gas", "The ions of Si(NMe2)2X, in the gas", "The ions of SiFX2, in the gas", "The ions of SiF₃₋ₙ(NMe2)ₙ, in the gas", "The ions of SiF(NMe2)ₙ, in the gas"], "method": {"structure": "The lowest form found of the neutral, a doublet, from starts that the learned potential OrbMol-v2 proposed. It was relaxed in ωB97X-D3(BJ), in PySCF.", "cross_section": "The binary-encounter-Bethe (BEB) model of Kim and Rudd (Phys. Rev. A 50, 3954), a formula with no fitted constant, on the binding and kinetic energies of Hartree–Fock orbitals from PySCF 2.15.1. Those are in def2-TZVP. The level with the largest share (94%) of the orbital that ωB97X-D3(BJ)'s ion lacks is moved to ωB97M-V's vertical ionisation energy, as is any that lies above that, and the others keep Hartree–Fock's energies, which are often too deep. The rates depend strongly on those levels, so they're rougher than the peak. It's the total over all the ions that a collision gives, but leaves out excitation followed by autoionisation. Orbitals of like energies are listed together. Atoms beyond Ne have that basis uncontracted, and SBKJC core potentials, after Huo and Kim (Chem. Phys. Lett. 319, 576). Ionisation from those cores is left out.", "on_G₀W₀'s_levels": "The same sum, on ωB97X-D3(BJ)'s orbitals in that basis, with their binding energies from PySCF's G₀W₀ (density-fitted, by analytic continuation), and with no level moved. Each estimates a band of the photoelectron spectrum, without spin–orbit coupling, though beyond about 20 eV a real band often breaks up into satellites. Levels that DFT puts deeper than 40 eV only keep DFT's energies, and are marked so. A level's make-up is Löwdin's, in the free atoms' orbitals. Each spin has levels of its own, which only roughly stand for the ion's multiplets.", "dipole_and_polarisability": "ωB97M-V without its VV10 term, in PySCF, with all electrons in x2c-TZVPPall and diffuse functions. The polarisability is the electronic part alone, from the dipole in small static fields."}, "checks_against_measurements": ["On 13 measured peak cross sections of main-group molecules (etchants, CO2 and halides of Si, Ga, Ge and Sn), BEB on Hartree–Fock's levels is off by a mean of 1.54 Å² (20.6%), and it misses the limits that were set beforehand (20% in values, 50% in their differences, and 85% of those with the right sign). Its mean signed error is -9.8%, and its largest is 3.71 Å². Its differences between related molecules are 38% off, and 10 of the 11 that are clearly not zero have the right sign. On those 13, BEB on G₀W₀'s levels is off by 22.7%, and misses the limits too. On 7 more (alcohols, oxides of nitrogen and C2H2), which are too few to judge, the two are off by 12.5% and 20.6%, or 16.1% and 19.5% with a rough value for SiMe4.", "The rates, and the cross sections away from the peak, aren't checked.", "On 240 measured photoelectron bands up to 20 eV, of 50 small closed-shell molecules with no metal (matched in order), G₀W₀ is off by a mean of 0.24 eV (1.6%) and at most 1.0 eV, which passes the limit of 3% that was set beforehand. On 58 measured first bands of closed shells, many with heavy atoms, G₀W₀ is off by a mean of 0.15 eV (1.3%) and at most 0.5 eV, which passes the limit of 3% that was set beforehand. Radicals' aren't checked.", "On 16 measured polarisabilities (of hydrides, halides, three metallocenes and OsO4), ωB97M-V is off by a mean of 0.31 Å³ (3.6%), which passes the limit of 6% that was set beforehand, as do its trends. It had no case like this one, so this counts as unchecked."], "vertical_ionisation_energy_eV": {"ωB97M-V": 7.22, "PBE0-D3(BJ)": 7.32, "r²SCAN-D4": 7.25, "B2GP-PLYP-D3(BJ)": 7.23, "CCSD(T)": 7.22}, "Hartree–Fock_orbitals_[binding_eV,kinetic_eV,electrons]": [[8.6, 32.7, 1, "moved to the ionisation energy"], [9.8, 40.2, 1], [10.0, 41.1, 2], [10.9, 34.6, 1], [13.4, 38.5, 2], [14.1, 33.6, 5], [14.5, 32.3, 1], [14.8, 27.5, 4], [16.1, 44.6, 2], [16.5, 38.4, 3], [16.7, 37.1, 1], [16.9, 28.9, 1], [16.9, 50.1, 1], [17.0, 43.9, 1], [17.1, 37.5, 1], [17.3, 61.7, 1], [17.7, 63.0, 1], [18.0, 47.2, 3], [18.3, 49.0, 1], [19.5, 58.0, 1], [20.0, 57.6, 1], [22.9, 39.0, 2], [23.7, 35.7, 2], [26.0, 36.9, 4], [32.5, 46.8, 3], [33.0, 45.9, 1], [42.4, 102.5, 2], [306.2, 436.0, 8], [422.9, 601.8, 4], [714.6, 1013.4, 2]], "BEB_cross_section_Å²": {"8 eV": 0.109, "10 eV": 0.409, "12 eV": 1.06, "15 eV": 2.26, "20 eV": 5.78, "30 eV": 11.7, "50 eV": 17.0, "70 eV": 18.4, "100 eV": 18.2, "200 eV": 14.8, "500 eV": 8.82, "1000 eV": 5.38}, "its_peak": {"eV": 80, "Å²": 18.5}, "BEB_rate_coefficient_for_Maxwellian_electrons_m³_per_s": {"kT = 2 eV": {"value": 6.2e-16, "with_the_methods'_highest_and_lowest_ionisation_energies": [6e-16, 6.2e-16]}, "kT = 3 eV": {"value": 3.9e-15, "with_the_methods'_highest_and_lowest_ionisation_energies": [3.8e-15, 3.9e-15]}, "kT = 5 eV": {"value": 2.3e-14, "with_the_methods'_highest_and_lowest_ionisation_energies": [2.3e-14, 2.3e-14]}, "kT = 10 eV": {"value": 1.2e-13, "with_the_methods'_highest_and_lowest_ionisation_energies": [1.2e-13, 1.2e-13]}}, "on_G₀W₀'s_levels": {"G₀W₀_levels_[binding_eV,kinetic_eV,electrons,make-up]": [[7.7, 33.8, 1, "31% Si 3p, 28% N 2p"], [9.0, 42.8, 2, "70% N 2p"], [9.1, 40.4, 1, "61% N 2p"], [9.8, 37.6, 1, "47% N 2p"], [12.5, 41.7, 2, "38% N 2p, 28% C 2p"], [13.3, 34.8, 5, "50% C 2p, 32% H 1s"], [13.6, 35.6, 1, "39% C 2p, 27% H 1s"], [14.0, 28.8, 4, "58% C 2p, 38% H 1s"], [14.6, 72.1, 2, "72% F 2p"], [15.0, 74.6, 2, "84% F 2p"], [15.2, 34.1, 2, "49% C 2p, 24% N 2p"], [15.5, 39.2, 2, "43% C 2p, 25% N 2p"], [15.7, 33.5, 3, "44% C 2p, 21% H 1s"], [15.8, 30.0, 1, "46% C 2p, 22% H 1s"], [16.5, 34.4, 2, "36% C 2p, 26% N 2p"], [16.5, 50.7, 2, "40% F 2p, 24% C 2p"], [17.7, 42.8, 1, "24% C 2p, 22% N 2p"], [17.9, 43.3, 1, "22% F 2p, 22% C 2p"], [20.5, 40.3, 2, "31% H 1s, 24% C 2s"], [21.1, 36.1, 2, "24% H 1s, 24% C 2s"], [23.1, 38.1, 4, "47% C 2s, 31% H 1s"], [27.9, 47.4, 4, "46% N 2s, 24% C 2s"], [36.2, 102.6, 2, "87% F 2s"], [280.2, 435.5, 8, "99% C 1s", "DFT's"], [391.9, 601.4, 4, "100% N 1s", "DFT's"], [672.9, 1012.8, 2, "100% F 1s", "DFT's"]], "BEB_cross_section_Å²": {"8 eV": 0.0387, "10 eV": 0.505, "12 eV": 1.29, "15 eV": 2.91, "20 eV": 7.29, "30 eV": 14.0, "50 eV": 19.6, "70 eV": 21.0, "100 eV": 20.5, "200 eV": 16.5, "500 eV": 9.75, "1000 eV": 5.93}, "its_peak": {"eV": 76, "Å²": 21.0}, "BEB_rate_coefficient_for_Maxwellian_electrons_m³_per_s": {"kT = 2 eV": 7.1e-16, "kT = 3 eV": 4.7e-15, "kT = 5 eV": 2.8e-14, "kT = 10 eV": 1.4e-13}, "agreement": "Its first level, at 7.67 eV, is 6% above ωB97M-V's vertical ionisation energy. Its peak is 13% above that on Hartree–Fock's levels, and its rate at kT = 3 eV is 21% above theirs."}, "in_ωB97M-V": {"dipole_moment_D": 2.14, "mean_polarisability_Å³": 14.8}, "atoms_in_ωB97X-D3(BJ)_Å": "Si 0.000 0.000 0.000; F -1.345 -0.703 -0.575; C 0.064 2.528 -1.166; N 0.645 1.203 -1.030; C 1.689 0.917 -1.998; H 0.830 3.313 -1.019; H -0.726 2.675 -0.416; H -0.381 2.672 -2.168; H 2.089 -0.096 -1.840; H 2.527 1.633 -1.901; H 1.312 0.978 -3.036; C -1.631 0.270 2.252; N -0.513 0.748 1.458; C 0.363 1.659 2.175; H -2.256 -0.414 1.662; H -2.263 1.119 2.574; H -1.291 -0.260 3.161; H -0.185 2.573 2.469; H 1.207 1.958 1.537; H 0.771 1.198 3.094", "run_times": ["ωB97X-D3(BJ) relaxations of a neutral species, with its vibrations, and its single points in four functionals and with spin–orbit coupling, and its ions at that structure, its Hartree–Fock orbitals and its dipole in small fields, in PySCF (20 atoms): 1,213 s on 8 vCPUs (AMD EPYC).", "ωB97X-D3(BJ) single points of a neutral and its cation, with the neutral's Hartree–Fock orbitals and G0W0 levels, in PySCF (20 atoms): 140 s on 8 vCPUs (AMD EPYC)."]}